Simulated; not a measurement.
{"step": "CH3NH* → CH3N* + H*", "face": "Mo(111)", "about": "Part of a network of reactions for the thermal atomic layer deposition of Mo on itself. The slab was cut from the crystal at rev-vdW-DF2's lattice (a = 3.149 Å), and is 9.7 Å thick, with its lowest 50% of atoms held. In rev-vdW-DF2 its surface energy is 8% above that of the lowest face that was tried, (110). In rev-vdW-DF2's tests of this slab with Cl, CO and an adatom, a finer k-mesh than the energies' moved an energy of adsorption by up to 0.03 eV (1.5%), a wider cell (where the site was the same) by 0.010 eV (0.6%), and more held layers by 0.06 eV (3.7%), where the percentages are of those energies' mean size.", "method": "Plane-wave PAW DFT in our DFT code. rev-vdW-DF2 made the structures and vibrations, from starts that learned potentials proposed, and r²SCAN+rVV10, optB88-vdW and RPBE are single points on those structures. optB88-vdW is close kin to rev-vdW-DF2, so their agreement shows little, and RPBE has no dispersion, so it binds large fragments too weakly. A star marks what is adsorbed. Each fragment is alone in its cell on a clean face, where a film that grows is crowded and rough. Energies are electronic, with no zero-point energy unless they say so. The slab is Mo84, with its lowest 42 atoms held, in a cell of 1.20 nm² by 27.5 Å, with a dipole correction. Its k-mesh is 2×2 shifted for structures and 3×3 shifted for energies, which are extrapolated from a Gaussian smearing of 0.2 eV. Each energy had a search for lower electronic states. rev-vdW-DF2's also tested for a magnet, and the other methods have spin only where it found one. Wavenumbers are with the slab held still, so by the reduced mass the stretch of a bond to one of its atoms is too low, by up to about half where that atom is much the lighter. Reactants and products are each at their lowest found, and apart, from runs that aren't among those timed here. Atoms count as bonded within 1.22 times the sum of their covalent radii plus 0.1 Å, and hollows of different stacking aren't told apart.", "search": "The learned potential PET-MAD began 18 scans and 40 guesses with the bonds half made, and refined the lowest, which it also tried at 24 other places. Another learned potential climbed from 32 copies of the lowest tops. DFT tried 3 of the lowest paths, and a lower one may exist. Moves between sites and conformers are taken to be faster than the step. One calculator jumped between all these structures, which is the likely cause of any warning on its trajectory's energy.", "known_errors": ["Against 15 barriers of small molecules on Ru, Rh, Ir and NiAl, derived from measurements (three are those of functionals that match molecular beams, one of them RPBE), the mean absolute error was 0.41 eV (46% of the mean size) in rev-vdW-DF2, 0.50 (55%) in r²SCAN+rVV10, 0.35 (39%) in optB88-vdW and 0.16 (18%) in RPBE. On average rev-vdW-DF2 put the 7 from the gas 0.56 eV (77%) too low, the 5 splittings on the surface 0.29 eV (31%) too low and the 3 recombinations 0.28 eV (22%) too high. In rev-vdW-DF2, 29 differences between them of over 0.2 eV (0.87 on average) were 58% off, and 86% had the right sign. So rev-vdW-DF2 missed our pass mark (0.2 eV and 25%, with differences under 50% off and 85% right in sign). RPBE met it. Trends between faces are barely tested. No measured case had a halogen, a precursor or a large ligand, or was on Mo or a silicide.", "A random 162 steps were searched again on PET-MAD alone, about three times as hard and from another seed. In rev-vdW-DF2 its top was over 0.1 eV lower (about 14% of a typical barrier) in 24, and that much higher in 11. Only 10 of the lower ones were converged saddles that lead to the products, and those were at most 0.5 eV lower.", "As a test of the program alone, VASP made r²SCAN+rVV10 single points on the same structures for 1099 steps of smaller fragments without spin. Its barriers differed from our DFT code's by a mean 0.004 eV (0.6% of their mean size), and by at most 0.03."], "outcome": "The top is a saddle that was converged on DFT's forces, with a negative curvature along its mode. DFT relaxations from its two sides gave the structures before and after it. Those could stop at 0.05 eV/Å, so either may be a shelf and no true minimum.", "top_above_the_reactants_eV": {"rev-vdW-DF2": 0.96, "r²SCAN+rVV10": 1.07, "optB88-vdW": 1.04, "RPBE": 1.07, "range": "0.11 eV, 11% of their mean size (0.11 eV without RPBE)"}, "reaction_energy_eV": {"rev-vdW-DF2": -0.31, "r²SCAN+rVV10": -0.32, "optB88-vdW": -0.25, "RPBE": -0.02, "range": "0.30 eV, 133% of their mean size (0.07 eV without RPBE)", "signs": "too near zero to tell"}, "rates": {"about": "By transition-state theory, at kT/h over the highest in free energy of the top and the two sides, with no tunnelling, diffusion or count of equivalent paths. Where two fragments meet, a constant is per site, and is to be multiplied by both coverages. The adsorbate's atoms vibrate harmonically on a rigid slab, with imaginary modes and those under 50 cm⁻¹ raised to that, which understates the entropy of what is loosely bound.", "°C": [200, 300, 400], "forward": {"rev-vdW-DF2_zero_point_change_to_the_top_eV": -0.22, "rev-vdW-DF2_prefactor_over_the_top_at_300_°C_per_s": "1.6e+13", "log10_rate_constant_per_s": {"rev-vdW-DF2": [5.2, 6.7, 7.7], "r²SCAN+rVV10": [4.1, 5.7, 6.9], "optB88-vdW": [4.4, 6.0, 7.2], "RPBE": [4.1, 5.7, 6.9], "range": [1.1, 1.0, 0.8], "range_without_RPBE": [1.1, 1.0, 0.8]}}, "backward": {"rev-vdW-DF2_zero_point_change_to_the_top_eV": -0.05, "rev-vdW-DF2_prefactor_over_the_top_at_300_°C_per_s": "1.5e+13", "log10_rate_constant_per_s": {"rev-vdW-DF2": [0.1, 2.4, 4.1], "r²SCAN+rVV10": [-1.2, 1.3, 3.1], "optB88-vdW": [-0.1, 2.3, 3.9], "RPBE": [1.9, 3.9, 5.4], "range": [3.1, 2.6, 2.3], "range_without_RPBE": [1.3, 1.1, 1.0]}}}, "in_rev-vdW-DF2": {"apart": {"CH3NH*": "N to 2 Mo", "CH3N*": "N to 4 Mo", "H*": "H to 2 Mo"}, "along_the_path": {"before": {"eV_against_the_top_on_the_structures_mesh": -0.96, "parting_N5–H6_Å": 1.03, "bonded": "N to 2 Mo"}, "top": {"eV_against_the_top_on_the_structures_mesh": 0.0, "parting_N5–H6_Å": 1.5, "bonded": "N to 3 Mo; H to 1 Mo"}, "after": {"eV_against_the_top_on_the_structures_mesh": -1.0, "parting_N5–H6_Å": 2.8, "bonded": "N to 3 Mo; H to 2 Mo"}}, "at_the_top": {"bonds_to_the_slab_Å": {"N5–Mo(s)": [2.15, 2.21, 2.28], "H6–Mo(s)": [1.96]}, "own_bonds_Å": {"C1–H2": 1.1, "C1–H3": 1.1, "C1–H4": 1.1, "C1–N5": 1.47}, "bader_charge_e": -0.91, "bader_charges_e": {"C1": 0.3, "H2": -0.0, "H3": -0.01, "H4": 0.01, "N5": -1.16, "H6": -0.06}, "work_function_eV": {"clean": 4.27, "with_it": 4.04}, "d_band_centre_of_the_bonded_atoms_when_clean_eV": -0.13, "largest_move_of_a_slab_atom_Å": 0.27, "wavenumbers_cm-1": "1347i 56 108 135 266 330 384 656 990 1057 1072 1126 1379 1416 1435 2877 2933 2947", "structure_Å": "C1 0.00 0.00 2.47; H2 -0.73 -0.75 2.83; H3 1.01 -0.37 2.73; H4 -0.18 0.94 3.02; N5 -0.15 0.23 1.02; H6 -0.02 1.66 0.61; Mo(s) 0.28 -1.00 -0.70; Mo(s) -2.09 -0.25 0.07; Mo(s) 1.75 1.04 0.06"}}, "run_times": ["a search for a fragment's poses with the learned potential PET-MAD (90 atoms): 175 s on 16 vCPUs (Intel Xeon).", "a search for a step's saddles with the learned potential PET-MAD (90 atoms): 745 s on 16 vCPUs (AMD EPYC).", "rev-vdW-DF2 search for a saddle and its ends in our DFT code, with the learned potential PET-MAD choosing the steps (90 atoms): 1,833 s on 16 vCPUs (AMD EPYC).", "rev-vdW-DF2 relaxation of a slab in our DFT code (84 atoms): 71 s on 16 vCPUs (Intel Xeon).", "rev-vdW-DF2 single point on a slab in our DFT code, with a search for lower electronic states, 3 runs (84 to 90 atoms): 73 to 595 s each on 16 vCPUs (AMD EPYC, Intel Xeon).", "r²SCAN+rVV10 single point on a slab in our DFT code, with a search for lower electronic states, 2 runs (84 to 90 atoms): 220 to 501 s each on 16 vCPUs (AMD EPYC, Intel Xeon).", "optB88-vdW single point on a slab in our DFT code, with a search for lower electronic states, 2 runs (84 to 90 atoms): 70 to 136 s each on 16 vCPUs (AMD EPYC).", "RPBE single point on a slab in our DFT code, with a search for lower electronic states, 2 runs (84 to 90 atoms): 80 to 96 s each on 16 vCPUs (AMD EPYC, Intel Xeon).", "searches for saddles and their ends with a learned potential, and not DFT (90 atoms): 15 s on one shared H100.", "rev-vdW-DF2 force constants of an adsorbate by finite differences in our DFT code (90 atoms): 805 s on 16 vCPUs (AMD EPYC)."]}